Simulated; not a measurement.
{"film": "amorphous In–Ga–Zn oxide (In:Ga:Zn = 10:1:1)", "defect": "a proton", "series": "Protons in whole cells of amorphous In–Ga–Zn oxides, from film to film", "method": "Plane-wave PAW DFT in our DFT code, at the one k-point (¼, ¼, ¼) and at the film's own fixed lattice. r²SCAN found the structures, with the middle of a smooth cutoff at 330 eV in the searches and then at 540 eV. HSE06, DD-PBE0 and HISS are single points at those structures, at 510 eV. DD-PBE0 has 1/ε∞ = 0.25 of exact exchange, by the film's calculated ε∞, and HISS is a double range-separated hybrid. An even number of electrons was relaxed without spin, and then tested for a lower magnetic state in r²SCAN, but not in the hybrids. \"HSE06, relaxed\" has each structure converged again in HSE06. The search alone was at the k-point (½, ½, ½). A site is named by the metals about its O in the perfect film. The proton was relaxed from three starts on every O, and from more on the lower ones, with no anneal of the film. The hydride was relaxed in holes throughout the cell, and again about the lowest. A minimum or a hop wasn't kept if its atoms that move over 0.5 Å are 20 or more, and form a chain across the cell, and so join their own images. A glass can relax for good when it's disturbed. So at low or limiting minima the defect was undone and the film relaxed, and any gain of over 0.05 eV was added back there, and at each minimum that is nearer to that film than to the first. That test can miss a gain, so a low site may still owe some of its depth to one. It can also find a gain that a form hadn't taken, which puts that form too high. At −1, H was also searched throughout the cell as a hydroxyl beside two electrons that metals trap, mostly by drawing two metals together as the O between them made way. That search was at (¼, ¼, ¼), and passed over any form whose undoing left the glass itself lower. Each such form has its own correction for images. It had no hops, so how fast it arises is unknown. Hops between those minima were then tried in rounds, the likeliest to carry the flow first, by nudged elastic bands or from guessed saddles, and each saddle was converged and relaxed down both sides. It gets the lesser of their gains, and lies no lower than either. A converged elastic band also joins its own ends, at its top, and a low one that failed to was run longer, with twice the images. A band can step over a narrow saddle or a gain, or pass through a minimum or a hop that spans the cell, and so may join its ends too low. The search paired only minima whose O lie within 3.5 Å in the perfect film, and tried at most two hops between two O. But the film can shift two O together, so a last stage also allowed pairs whose O lie further apart, and any hop that was guessed to be low. It tried those that were likely to lower the way across, in up to six rounds. The long-range barrier is the top of the lowest way that was found from a site to its own periodic image, over the cell's lowest site, without the zero-point energy. The diffusivity D is that of one defect in equilibrium on the whole periodic network, as the mean of three axes. The search aims at the lowest way in any direction, so D is often that of one channel, which repeats from cell to cell. Rates are from harmonic transition-state theory with quantum modes and no thermal expansion, times Skodje and Truhlar's tunnelling factor for a parabolic barrier. A prefactor is one saddle's rate divided by exp(−barrier/kT), so it includes the zero-point energy, which the barrier leaves out. Every method's rate has r²SCAN's prefactor, in which any other mode within 15 cm⁻¹ of zero counts as 15. The modes are the whole cell's, at the search's settings. A site's share of the time includes its vibrations' free energy, and a rate from the lowest site counts only for that site's share. Only the sites and saddles that matter most were converged at 540 eV, and have their own hybrids and modes. The rest keep the search's energies, moved as those moved on average, though a hybrid can reorder them by a few tenths of an eV. A linear fit of ours, of the hybrids' energies to interatomic distances, then picked any further minima of charge +1 that a hybrid might put under the lowest, and up to three of those were converged too. One was passed over if it lay in another relaxed film, or if its own or a neighbour's undoing showed a gain in r²SCAN, or by that fit one of over half its depth in a hybrid. No value is the fit's. It also picked saddles to converge, where their assumed heights made a hybrid's way across seem too low or too high. A step's free energy is never taken as lower than that of either end. Where unconverged minima more than halved D in that way, the weightiest were converged too. A missed hop would make D too low, and a missed deeper site too high. A real film also has rarer and deeper sites than one cell, and other defects that trap, so fewer defects should move more slowly there. A formation energy has the Fermi level at the same method's conduction edge, with the atoms at rest, counts O from ½O₂ and H from ½H₂, and has Kumagai and Oba's correction for a charge's images, as the mean over the cell's converged structures at that charge. The level is the Fermi level at which the lowest forms that were found at the two charges tie, wherever they lie in the cell. It's counted from that edge, so one in the gap is negative. D at the edge is for the Fermi level at the conduction edge, if the proton freely becomes the cell's lowest hydride or, where that was searched, its lowest hydroxyl beside two trapped electrons, which are assumed not to move. It counts H's own three modes in each. A hydride can in fact hop, which may raise it by several decades where the (+1/−1) level is in the gap, while a lower form at −1 would lower it. In, Ga and Zn count as bonded to O within 2.65, 2.35 and 2.5 Å, and to H within 2.45, 2.2 and 2.25. A bond to O is broken or made if it passes that by 0.15 Å on both sides.", "film's_making": "The film is modelled by 7 cubic, periodic and stoichiometric cells of 177 atoms, with no surface and no hydrogen of their own. A learned potential cooled each from a melt, at 30 K/ps from 1,900 to 700 K, at no pressure. Most compositions were cooled more slowly, but those like this one then tend to crystallise. 1 more of this film's cells was dropped for beginning to crystallise. r²SCAN relaxed the cells to zero pressure, though a cube keeps a shear stress of about 1 GPa, and aged them: it put a vacancy (neutral, and +2) or a proton at each O, or a hydride beside each metal atom, relaxed, undid that and relaxed again, and kept any form that was over 0.04 eV lower with no O–O or metal–metal bond. A wider search can still find lower ones. A sputtered or ALD film isn't made so, and its structure may differ.", "known_errors": "In six cells of different compositions, r²SCAN's search went on with more starts at every O and about 70% more hops, but within its limits on which minima it pairs. That moved the barrier by at most 0.04 eV (3%), and D at 300 °C by at most 0.4 of a decade. An anneal by a learned potential, of 32 ps at up to 900 K, then led to a deeper site in two, by 0.12 and 0.18 eV (9 and 15% of the barrier, and about a decade in D), or in all six, by up to 0.5, if changes that span the cell count. In 14 cells the lowest site and the two weightiest saddles were converged again in a cell eight times as large, in r²SCAN at the lower cutoff and with no new search. The heights of 27 saddles moved by 0.12 eV (root mean square; 9% of the mean barrier), and by up to 0.3, while 1 didn't converge. None of those cells was of lowered density. Some of a site's depth in a hybrid may be a gain of the film's that r²SCAN lacks. The remaining tests were of single hops in such films. At the full cutoff and with opposite finite differences, 12 hops' r²SCAN prefactors moved by 0.08 of a decade (root mean square; 20%), but the harmonic approximation itself wasn't tested. At the same structures, 31 r²SCAN barriers differed in VASP by 0.05 eV (root mean square; 6%). Against the RPA at the same structures, 36 barriers of defects with H were on average 12% lower in r²SCAN, and 7 to 8% in HSE06 and DD-PBE0, while HISS's scattered by 12%. For 24 of bare vacancies, the root mean square difference was 5% in HSE06 and DD-PBE0, 10% in r²SCAN and 14% in HISS.", "lab_check": "For H⁺ in crystalline In₂O₃, HSE06's diffusivity at 450 °C was 6 times the measured one, within our bar of 30 times, but its activation energy was 44% (0.21 eV) too high, which misses our bar of 25%. In amorphous InGaZnO₄, HSE06's diffusivity (a geometric mean of eight cells) was off from four measured ones by a factor of 12 (from the logarithms' root mean square), within the bar of 30, being about 12 times too low at 100 °C and 19 times too high at 400. Its activation energy was 54% (0.44 eV) over the slope through those four, which misses the bar of 25%, and the other methods' were 46 to 68% over. The search was widened after the first comparison, in which HSE06 had a factor of 14 and 61%. The four are from one study, by way of a later paper's figure, of films rich in H whose ratio we took to be 1:1:1, and don't lie on one line: deuterium's slope up to 200 °C is 0.89 eV, and H's from 300 °C is 1.29. In crystalline ZnO, where we set no bar as measured slopes disagree, HSE06's diffusivity at 300 °C was about 85 times two measured ones, which traps may lower. Models of films' anneals and transistors' drift that were built on like calculations have missed their tests against measurements.", "cell": {"name": "cell 2", "atoms": "In60 Ga6 Zn6 O105", "side_Å": 13.31, "film's_density_g/cm³": 6.57, "defects_per_cm³": "4e+20"}, "search": "468 relaxations and 376 tried hops (16 of them in the last stage) gave 324 minima and 316 saddles that were kept. Of those, 5 sites and 17 tops were converged at 540 eV and kept, which in r²SCAN at 300 °C have 100% of the defect's time and 88% of the resistance. The main ones are given.", "lowest_sites": [{"site": "O 97 (In4)", "hydrogen": [{"nearest_O_Å": 0.983, "next_O_Å": 1.83, "between_those_O_Å": 2.76, "nearest_O's_metals": "In at 2.18 Å (5 O), In at 2.19 Å (5 O)", "Bader_charge_e": 0.6}], "film's_change": {"furthest_move": "O by 1.15 Å", "move_over_0.5_Å": "4 O and 1 In", "bonds_broken": "4 In–O and 1 Zn–O", "bonds_made": "2 In–O"}, "over_the_lowest_eV": {"r²SCAN": 0.0, "HSE06": 0.0, "DD-PBE0": 0.0, "HISS": 0.0, "HSE06, relaxed": 0.0}, "share_of_the_defect's_time_in_r²SCAN": {"100 °C": "12%", "400 °C": "10%"}}, {"site": "O 159 (In3)", "hydrogen": [{"nearest_O_Å": 1.001, "next_O_Å": 1.75, "between_those_O_Å": 2.75, "nearest_O's_metals": "In at 2.20 Å (6 O), In at 2.25 Å (6 O), In at 2.26 Å (6 O)", "Bader_charge_e": 0.62}], "film's_change": {"furthest_move": "O by 0.32 Å"}, "over_the_lowest_eV": {"r²SCAN": 0.0, "HSE06": 0.17, "DD-PBE0": 0.17, "HISS": 0.35, "HSE06, relaxed": 0.16}, "share_of_the_defect's_time_in_r²SCAN": {"100 °C": "44%", "400 °C": "26%"}}, {"site": "O 97 (In4)", "hydrogen": [{"nearest_O_Å": 0.982, "next_O_Å": 1.84, "between_those_O_Å": 2.79, "nearest_O's_metals": "In at 2.18 Å (5 O), In at 2.23 Å (6 O)", "Bader_charge_e": 0.6}], "film's_change": {"furthest_move": "O by 0.59 Å", "move_over_0.5_Å": "1 O", "bonds_broken": "1 In–O and 1 Zn–O"}, "over_the_lowest_eV": {"r²SCAN": 0.05, "HSE06": 0.16, "DD-PBE0": 0.16, "HISS": 0.28, "HSE06, relaxed": 0.16}, "share_of_the_defect's_time_in_r²SCAN": {"100 °C": "37%", "400 °C": "52%"}}], "lowest_way_across_in_r²SCAN": {"steps": 21, "sites": "O 172 (In2Zn), O 91 (In2GaZn), O 117 (In3), O 109 (In3), O 140 (In3), O 159 (In3), O 166 (In4), O 118 (In2Zn), O 163 (In3), O 145 (In2Zn2), O 172 (In2Zn)"}, "limiting_steps": [{"step": "the proton turns on its O", "top": "a saddle", "sites": ["In3"], "H_moves_Å": 2.59, "film's_change": {"furthest_move": "O by 0.64 Å", "move_over_0.5_Å": "1 O"}, "hydrogen": [{"nearest_O_Å": 0.969, "next_O_Å": 2.03, "between_those_O_Å": 2.79, "nearest_O's_metals": "In at 2.15 Å (5 O), In at 2.24 Å (6 O)", "Bader_charge_e": 0.55}], "atoms_within_3.5_Å_of_the_moving_H_xyz": "H 0.00 0.00 0.00; O 0.19 -0.93 -0.21; O 0.88 1.36 1.22; In -0.46 0.07 2.21; In 0.79 -0.26 -2.26; O 2.09 1.09 -1.17; In -1.21 -2.50 0.20; O -2.19 -1.12 1.51; O -0.17 1.67 -2.49; O -2.62 0.21 -1.48; O -1.94 1.59 1.69; In 2.89 0.86 0.85; In 0.86 2.91 -0.89; In -3.30 0.47 0.46", "imaginary_wavenumber_cm⁻¹": 377, "over_the_lowest_site_eV": {"r²SCAN": 1.25, "HSE06": 1.38, "DD-PBE0": 1.38, "HISS": 1.56, "HSE06, relaxed": 1.37}, "prefactor_from_r²SCAN's_lowest_site_THz": {"100 °C": 100.0, "200 °C": 89.0, "300 °C": 84.0, "400 °C": 82.0}, "share_of_the_network's_resistance_in_r²SCAN": {"100 °C": "66%", "400 °C": "32%"}}, {"step": "the proton turns on its O", "top": "a saddle", "sites": ["In3"], "H_moves_Å": 2.55, "film's_change": {"furthest_move": "O by 0.59 Å", "move_over_0.5_Å": "1 O"}, "hydrogen": [{"nearest_O_Å": 0.967, "next_O_Å": 2.06, "between_those_O_Å": 2.79, "nearest_O's_metals": "In at 2.15 Å (6 O), In at 2.20 Å (6 O)", "Bader_charge_e": 0.54}], "atoms_within_3.5_Å_of_the_moving_H_xyz": "H 0.00 0.00 0.00; O 0.25 -0.90 -0.23; O 0.90 1.38 1.23; In -0.46 0.13 2.23; In 0.82 -0.23 -2.25; O 2.14 1.10 -1.16; In -0.99 -2.57 0.29; O -2.09 -1.13 1.55; O -0.16 1.68 -2.47; O -2.62 0.24 -1.50; O -1.94 1.60 1.70; In 2.92 0.87 0.86; In 0.89 2.92 -0.88; In -3.23 0.41 0.46", "imaginary_wavenumber_cm⁻¹": 420, "over_the_lowest_site_eV": {"r²SCAN": 1.23, "HSE06": 1.42, "DD-PBE0": 1.42, "HISS": 1.62, "HSE06, relaxed": 1.4}, "prefactor_from_r²SCAN's_lowest_site_THz": {"100 °C": 410.0, "200 °C": 350.0, "300 °C": 320.0, "400 °C": 310.0}, "share_of_the_network's_resistance_in_r²SCAN": {"100 °C": "19%", "400 °C": "16%"}}, {"step": "the proton turns on its O", "top": "a saddle", "sites": ["In3"], "H_moves_Å": 2.23, "film's_change": {"furthest_move": "O by 0.37 Å"}, "hydrogen": [{"nearest_O_Å": 0.966, "next_O_Å": 2.12, "between_those_O_Å": 2.96, "nearest_O's_metals": "In at 2.11 Å (5 O), In at 2.15 Å (6 O)", "Bader_charge_e": 0.57}], "atoms_within_3.5_Å_of_the_moving_H_xyz": "H 0.00 0.00 0.00; O -0.45 -0.77 0.37; O 0.88 0.81 -1.75; In -1.23 0.79 -1.63; O -1.13 2.04 0.09; In 0.70 -0.79 2.18; O 1.62 0.98 1.69; In 2.18 1.58 -0.28; In -2.38 -1.62 0.32; O 1.69 -2.46 1.08; O -3.06 0.00 -0.86; O -1.39 -1.18 -2.73; O -0.73 0.65 3.18", "imaginary_wavenumber_cm⁻¹": 648, "over_the_lowest_site_eV": {"r²SCAN": 1.21, "HSE06": 1.43, "DD-PBE0": 1.43, "HISS": 1.67, "HSE06, relaxed": 1.42}, "prefactor_from_r²SCAN's_lowest_site_THz": {"100 °C": 560.0, "200 °C": 410.0, "300 °C": 350.0, "400 °C": 320.0}, "share_of_the_network's_resistance_in_r²SCAN": {"100 °C": "4%", "400 °C": "7%"}}, {"step": "the proton moves to another O", "top": "a saddle", "sites": ["In2Zn2", "In2Zn"], "H_moves_Å": 1.19, "film's_change": {"furthest_move": "Zn by 0.56 Å", "move_over_0.5_Å": "1 Zn", "bonds_broken": "1 Zn–O"}, "hydrogen": [{"nearest_O_Å": 1.171, "next_O_Å": 1.26, "between_those_O_Å": 2.41, "nearest_O's_metals": "In at 2.02 Å (5 O), In at 2.08 Å (5 O)", "Bader_charge_e": 0.62}], "atoms_within_3.5_Å_of_the_moving_H_xyz": "H 0.00 0.00 0.00; O 0.45 1.06 -0.22; O -0.30 -1.10 0.54; Zn -1.03 -0.04 1.94; In 2.38 0.57 -0.58; In 0.86 -2.82 -0.12; In -0.47 2.81 -0.85; O -2.07 1.53 -1.50; O 2.53 -1.57 -0.30; O -0.50 -1.20 -2.71; Zn -2.10 -2.17 0.62; O -1.62 1.75 2.11; Ga -1.65 0.27 -2.75; O -3.11 -0.62 1.19; O 0.32 -0.65 3.39", "imaginary_wavenumber_cm⁻¹": 675, "over_the_lowest_site_eV": {"r²SCAN": 1.26, "HSE06": 1.5, "DD-PBE0": 1.5, "HISS": 1.8, "HSE06, relaxed": 1.47}, "prefactor_from_r²SCAN's_lowest_site_THz": {"100 °C": 24000.0, "200 °C": 9000.0, "300 °C": 4900.0, "400 °C": 3300.0}, "share_of_the_network's_resistance_in_r²SCAN": {"100 °C": "0%", "400 °C": "1%"}, "sets_the_barrier_in": ["r²SCAN", "HSE06", "DD-PBE0", "HISS", "HSE06, relaxed"]}], "long-range_barrier_eV": {"r²SCAN": 1.25, "HSE06": 1.5, "DD-PBE0": 1.5, "HISS": 1.8, "HSE06, relaxed": 1.47}, "its_range_across_methods": {"eV": 0.54, "percent_of_their_mean": 36}, "that_barrier_plus_the_lowest_site's_formation_energy_eV": {"r²SCAN": -0.49, "HSE06": -0.29, "DD-PBE0": 0.01, "HISS": 0.14, "HSE06, relaxed": -0.27}, "level_(+1/−1)_between_the_lowest_forms,_with_H⁻_alone_at_−1,_from_the_conduction_edge_eV": {"r²SCAN": 1.38, "HSE06": 1.27, "DD-PBE0": 0.96, "HISS": 0.89, "HSE06, relaxed": 1.24}, "that_level_with_the_lower_of_H⁻_and_a_hydroxyl_beside_two_trapped_electrons_eV": {"r²SCAN": 1.38, "HSE06": 1.27, "DD-PBE0": 0.96, "HISS": 0.89, "HSE06, relaxed": 1.24}, "methods_agree_on_that_one's_sign": true, "diffusivity": {"100 °C": {"log10_of_D_in_cm²/s": {"r²SCAN": -18.2, "HSE06": -19.6, "DD-PBE0": -19.7, "HISS": -22.7, "HSE06, relaxed": -19.5}, "range_in_decades": 4.5, "log10_of_D_at_the_edge": "the same", "proton's_over_deuteron's_in_r²SCAN": 1.6}, "200 °C": {"log10_of_D_in_cm²/s": {"r²SCAN": -14.7, "HSE06": -15.7, "DD-PBE0": -15.8, "HISS": -18.1, "HSE06, relaxed": -15.6}, "range_in_decades": 3.4, "log10_of_D_at_the_edge": "the same", "proton's_over_deuteron's_in_r²SCAN": 1.6}, "300 °C": {"log10_of_D_in_cm²/s": {"r²SCAN": -12.4, "HSE06": -13.2, "DD-PBE0": -13.2, "HISS": -15.0, "HSE06, relaxed": -13.1}, "range_in_decades": 2.6, "log10_of_D_at_the_edge": "the same", "proton's_over_deuteron's_in_r²SCAN": 1.5}, "400 °C": {"log10_of_D_in_cm²/s": {"r²SCAN": -10.8, "HSE06": -11.4, "DD-PBE0": -11.4, "HISS": -12.9, "HSE06, relaxed": -11.4}, "range_in_decades": 2.1, "log10_of_D_at_the_edge": "the same", "proton's_over_deuteron's_in_r²SCAN": 1.5}}, "Arrhenius_fit_of_D": {"activation_energy_eV": {"r²SCAN": 1.23, "HSE06": 1.36, "DD-PBE0": 1.36, "HISS": 1.63, "HSE06, relaxed": 1.35}, "log10_of_D0_in_cm²/s": {"r²SCAN": -1.6, "HSE06": -1.2, "DD-PBE0": -1.2, "HISS": -0.7, "HSE06, relaxed": -1.2}}, "notes": ["The defect was undone at 61 minima of charge +1, and the film gained under 0.05 eV at each.", "At 2 of these sites and saddles the modes failed, or didn't suit a minimum or a saddle, so the others' stand in."], "run_times": ["rough r²SCAN relaxations of a search, in our DFT code, 57 runs (177 atoms): 52 to 268 s each on 4 vCPUs (AMD EPYC, Intel Xeon).", "rough r²SCAN searches for saddles, from guesses or nudged elastic bands, with their descents, in our DFT code, 120 runs (178 atoms): 767 to 5,440 s each on 4 vCPUs (AMD EPYC, Intel Xeon).", "rough r²SCAN nudged elastic bands with twice the images, and their saddles and descents, in our DFT code (178 atoms): 1,339 s on 8 vCPUs (AMD EPYC).", "rough r²SCAN searches for saddles, from guesses or nudged elastic bands, with their descents, in our DFT code, 16 runs (178 atoms): 70 to 566 s each on 8 vCPUs (AMD EPYC, Intel Xeon).", "rough r²SCAN relaxations of a search, in our DFT code, 10 runs (177 atoms): 27 to 216 s each on 8 vCPUs (AMD EPYC, Intel Xeon).", "r²SCAN relaxation and single point, in our DFT code, 5 runs (178 atoms): 12 to 13 s each on one H200.", "single points in HSE06, DD-PBE0, HISS, with the search for lower states, in our DFT code, 14 runs (178 atoms): 39 to 41 s each on one H200.", "HSE06 relaxation and single point, in our DFT code, 5 runs (178 atoms): 22 to 39 s each on one H200.", "the whole cell's rough r²SCAN force constants, by finite differences, in our DFT code, 14 runs (178 atoms): 145 to 177 s each on one H200.", "r²SCAN saddle search and single point, in our DFT code, 9 runs (178 atoms): 13 to 19 s each on one H200.", "HSE06 saddle search and single point, in our DFT code, 9 runs (178 atoms): 31 to 43 s each on one H200.", "the molecule H₂ in each method, in our DFT code (2 atoms): 65 s on one H200.", "r²SCAN saddle search and single point, in our DFT code, 8 runs (178 atoms): 223 to 602 s each on 8 vCPUs (AMD EPYC, Intel Xeon).", "single points in HSE06, DD-PBE0, HISS, with the search for lower states, in our DFT code, 8 runs (178 atoms): 43 to 74 s each on one H100.", "HSE06 saddle search and single point, in our DFT code, 8 runs (178 atoms): 31 to 59 s each on one H100.", "the whole cell's rough r²SCAN force constants, by finite differences, in our DFT code, 8 runs (178 atoms): 169 to 219 s each on one H100."]}